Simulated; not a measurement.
{"formula": "KMgH3", "space_group": "Pm-3m", "property": "Seebeck coefficient against doping and temperature", "of": {"carriers": "holes"}, "method": {"name": "Boltzmann equation at a constant relaxation time, on r²SCAN's bands with spin–orbit coupling", "program": "The DFT code and BoltzTraP2 26.3.1", "known_error": "In our only tests with gaps over 1 eV in r²SCAN, on three oxides and TiCoSb, whose gaps reach 2.2 eV, it fell short of all 14 measured coefficients, typically by a third."}, "notes": ["BoltzTraP2 interpolated the bands from 101 k-points that symmetry leaves distinct, and misses further points near the edges by about 1 meV.", "Each mass is that of one parabolic band with as many holes and the same conductivity or Seebeck coefficient.", "While one sign of carrier conducts, the coefficient depends on how the relaxation time changes with energy, and not on its length. The second set of values has scattering in proportion to the density of states, which in doped crystals missed measurements by more, nearly always falling short, and sometimes had the wrong sign.", "Doping only moves the Fermi level in the static crystal's bands, which is crude at 10²¹ per cm³. Phonon drag and polarons are left out, and whether the crystal can be so doped or so heated isn't calculated.", "The remaining notes are on the crystal's structure and ground state.", "The gap in r²SCAN is typically 20 to 30% too narrow, by our tests."], "caution": "Some of these results are doubtful; see the notes after them.", "values": {"net_doping_per_cm3": [1e+18, 1e+19, 1e+20, 1e+21], "seebeck_coefficient_microvolt_per_K": {"300 K": [567, 370, 184, 57], "600 K": [662, 464, 270, 108], "900 K": [719, 521, 326, 149]}, "seebeck_coefficient_with_scattering_by_density_of_states_microvolt_per_K": {"300 K": [514, 318, 139, 29], "600 K": [605, 408, 216, 62], "900 K": [658, 460, 265, 94]}, "conductivity_over_relaxation_time_1e18_per_ohm_m_s": {"300 K": [0.037, 0.37, 3.7, 33], "600 K": [0.035, 0.35, 3.5, 32], "900 K": [0.033, 0.33, 3.3, 31]}, "fermi_level_below_the_valence_band_top_eV": {"300 K": [-0.11, -0.04, 0.03, 0.19], "600 K": [-0.27, -0.15, -0.02, 0.17], "900 K": [-0.45, -0.27, -0.09, 0.15]}, "conductivity_mass_in_electron_masses": {"300 K": [0.76, 0.76, 0.77, 0.85], "600 K": [0.8, 0.8, 0.81, 0.88], "900 K": [0.85, 0.85, 0.86, 0.92]}, "seebeck_mass_in_electron_masses": {"300 K": [1.8, 1.8, 1.8, 1.9], "600 K": [1.8, 1.8, 1.9, 2.0], "900 K": [1.9, 1.9, 1.9, 2.0]}, "highest_power_factor_over_relaxation_time_1e10_W_per_m_K2_s": {"300 K": 13, "600 K": 38, "900 K": 68}, "doping_at_that_power_factor_per_cm3": {"300 K": 2e+20, "600 K": 7e+20, "900 K": 1e+21}, "seebeck_coefficient_at_that_power_factor_microvolt_per_K": {"300 K": 128, "600 K": 125, "900 K": 149}, "gap_of_these_bands_eV": 3.2}, "structure": {"cell": {"a": 3.992}, "sites": [["K", "1a", 0, 0, 0], ["Mg", "1b", 0.5, 0.5, 0.5], ["H", "3c", 0, 0.5, 0.5]], "relaxed_in": "r²SCAN", "starting_structure": "a measured one from the Crystallography Open Database"}, "ground_state": {"method": "r²SCAN", "program": "dft", "energy_above_hull_meV_per_atom": 0, "magnetic_order": "none"}, "notes_on_the_results": {"notes": ["The bands have a gap of 3.20 eV, against a gap of 3.20 eV without spin–orbit coupling.", "Within 0.3 eV of their top, the valence bands have maxima at X (3 valleys). Valleys with a barrier of under 15 meV between them count as one.", "The highest power factor is sought among the dopings of 10¹⁷ to 10²¹ per cm³ that give the coefficient the carriers' own sign, and leave the Fermi level within 0.5 eV of the gap. At 900 K it is still rising at one of those limits.", "The remaining notes are on the crystal's structure and ground state.", "Learned potentials relaxed some other structures of this formula and put them higher, and DFT didn't calculate them, so one may still be lower."]}, "run_times": {"this_property": ["r²SCAN+SOC single point with band energies, 3 runs (5 atoms, 128 k-points): from 7 s (bands at 40 k-points) to 7 s (bands at 25 k-points) on 4 vCPUs, summing to 21 s.", "BoltzTraP2, band interpolation and Boltzmann transport (5 atoms, 3 bands, 101 irreducible k-points): 5 s on 4 vCPUs (AMD EPYC).", "BoltzTraP2, band interpolation and search for valleys (5 atoms, 3 bands, 101 irreducible k-points): 3 s on 4 vCPUs (AMD EPYC).", "Together these used 1.9 vCPU-minutes."]}}